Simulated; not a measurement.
{"formula": "C3H11N6O3PS2", "space_group": "P-1", "property": "relaxed structure and formation energy", "method": {"name": "r²SCAN+rVV10", "program": "dft", "known_error": "On molecular and organic crystals with hydrogen in our tests, none with a Hubbard U, it put 14 formation energies 0.1 eV per atom below their measured enthalpies, and made volumes 5% too small, on average. Its competing phases and elements may have used any of our builds. Put on one zero, their energies agreed within 0.13 meV per atom in nine of ten, but about one magnetic run in fifty ended in another state."}, "notes": ["A learned potential took the relaxation's first steps, and DFT finished it. No distortion of lower symmetry was looked for, except any that an order of spins or orbitals brings, so the crystal may be unstable against one.", "The hull is built from a list of measured and predicted phases of these elements, in the same method. Most of those were relaxed by a learned potential and then loosely by DFT, which in a few left the potential's cell as it was.", "The formation energy leaves out zero-point energy, which matters with so much hydrogen, and in our tests those of compounds rich in N–H bonds lay 0.06 to 0.19 eV per atom below their measured enthalpies.", "The cohesive energy is relative to free atoms, and not to free molecules.", "An organic compound can lie far above the hull and still keep, since its bonds change only over high barriers.", "The groups are judged by their atoms' distances, and leave out bonds to metals.", "A label such as C1 counts that element's sites, in the structure's order.", "Our list of phases has no other structure of this formula, so none was compared.", "In a crystal of molecules, the gap in r²SCAN+rVV10 was typically 35 to 45% narrower than by G₀W₀ in our tests."], "structure": {"cell": {"a": 4.863, "b": 9.792, "c": 11.898, "alpha": 70.41, "beta": 86.43, "gamma": 79.7}, "sites": [["C", "2i", 0.0973, 0.2576, 0.0864], ["C", "2i", 0.1386, 0.588, 0.2251], ["C", "2i", 0.2612, 0.4887, 0.6461], ["H", "2i", 0.0589, 0.5831, 0.7662], ["H", "2i", 0.0878, 0.909, 0.9178], ["H", "2i", 0.1515, 0.1448, 0.9664], ["H", "2i", 0.3434, 0.7956, 0.7532], ["H", "2i", 0.2838, 0.7672, 0.2295], ["H", "2i", 0.3159, 0.4193, 0.072], ["H", "2i", 0.316, 0.1933, 0.2861], ["H", "2i", 0.4175, 0.9229, 0.6287], ["H", "2i", 0.3944, 0.3405, 0.9599], ["H", "2i", 0.4158, 0.3766, 0.5358], ["H", "2i", 0.477, 0.7431, 0.6401], ["P", "2i", 0.1549, 0.2145, 0.6776], ["O", "2i", -0.0219, 0.2652, 0.1825], ["O", "2i", 0.3234, 0.5548, 0.1586], ["O", "2i", 0.4055, 0.5859, 0.6037], ["N", "2i", 0.0696, 0.4961, 0.7346], ["N", "2i", 0.0348, 0.1644, 0.035], ["N", "2i", 0.1297, 0.7046, 0.2634], ["N", "2i", 0.2825, 0.372, 0.6072], ["N", "2i", 0.2896, 0.3423, 0.0357], ["N", "2i", 0.4857, 0.8172, 0.6836], ["S", "2i", 0.0551, 0.1313, 0.5609], ["S", "2i", 0.4057, 0.0811, 0.8112]], "relaxed_in": "r²SCAN+rVV10", "before_relaxation": {"source": "a calculated one from the Materials Cloud three-dimensional crystals database, as copied in the data set Massive Atomic Diversity", "space_group": "P-1", "cell": {"a": 4.935, "b": 9.814, "c": 12.141, "alpha": 71.92, "beta": 83.39, "gamma": 81.44}, "sites": [["C", "2i", 0.1342, 0.2526, 0.0982], ["C", "2i", 0.1553, 0.5849, 0.2293], ["C", "2i", 0.2514, 0.4948, 0.6429], ["H", "2i", 0.0236, 0.5971, 0.7565], ["H", "2i", 0.0598, 0.9143, 0.9062], ["H", "2i", 0.1596, 0.1533, 0.9683], ["H", "2i", 0.2902, 0.8033, 0.7446], ["H", "2i", 0.2998, 0.7676, 0.2336], ["H", "2i", 0.3442, 0.4189, 0.0851], ["H", "2i", 0.3572, 0.1868, 0.2851], ["H", "2i", 0.4026, 0.9308, 0.6285], ["H", "2i", 0.4127, 0.3516, 0.9636], ["H", "2i", 0.4252, 0.3789, 0.5347], ["H", "2i", 0.4548, 0.7521, 0.6335], ["P", "2i", 0.1522, 0.2173, 0.6771], ["O", "2i", 0.0284, 0.2512, 0.2], ["O", "2i", 0.3498, 0.5519, 0.1639], ["O", "2i", 0.3908, 0.5969, 0.5964], ["N", "2i", 0.0495, 0.5036, 0.7292], ["N", "2i", 0.0643, 0.1619, 0.0464], ["N", "2i", 0.1376, 0.7046, 0.2643], ["N", "2i", 0.2903, 0.3738, 0.6092], ["N", "2i", 0.3172, 0.3442, 0.0446], ["N", "2i", 0.4542, 0.8253, 0.6802], ["S", "2i", 0.0733, 0.1289, 0.5625], ["S", "2i", 0.3755, 0.0925, 0.8078]]}}, "values": {"formation_energy_eV_per_atom": -0.569, "energy_above_hull_meV_per_atom": 54, "cohesive_energy_eV_per_atom": 4.26, "band_gap_eV": 3.9, "gap_is_direct": false, "least_direct_gap_eV": 3.96, "density_g_per_cm3": 1.73, "volume_Å3_per_atom": 10.1, "magnetic_order": "none", "covalent_groups_of_non_metals_per_formula_unit": {"CH4N2O": 1, "C2H3N3O2PS2": 1, "NH4": 1}, "dimensions_of_bonding": 0, "is_polar": false, "nearest_neighbours_Å": {"H–N": 1.01, "C–O": 1.23, "P–N": 1.7, "P–S": 1.95}, "neighbours": {"C1, C2 and C3": "1 O at 1.23 to 1.27 Å and 2 N at 1.34 to 1.38 Å", "H1, H4, H6, H7, H10 and H11": "1 N at 1.02 to 1.04 Å, facing 1 O at 1.76 to 1.99 Å (N–H···O 151 to 177°)", "H2, H3 and H8": "1 N at 1.01 to 1.03 Å, facing 1 S at 2.35 to 2.47 Å (N–H···S 150 to 177°)", "H5": "1 N at 1.03 Å, facing 1 S at 2.23 Å (N–H···S 168°)", "H9": "1 N at 1.01 Å, facing 1 O at 2.05 Å (N–H···O 141°)", "P": "2 N at 1.70 Å (96° apart) and 2 S at 1.95 and 2.00 Å", "O1, O2 and O3": "1 C at 1.23 to 1.27 Å", "N1": "1 H at 1.03 Å and 2 C at 1.37 and 1.38 Å (C–N–C 127°)", "N2 and N5": "2 H at 1.01 to 1.02 Å (119° apart) and 1 C at 1.34 Å", "N3 and N4": "1 H at 1.03 Å, 1 C at 1.35 to 1.36 Å and 1 P at 1.70 Å (C–N–P 126°)", "N6": "4 H (3 at 1.03 and 1 at 1.04 Å)", "S1 and S2": "1 P at 1.95 to 2.00 Å"}, "lowest_mixture_of_other_formulas": [{"formula": "(NH4)4P2O7", "space_group": "C2/c", "share_of_atoms": 0.372, "formation_energy_eV_per_atom": -1.087, "structure_is_from": "the Materials Project"}, {"formula": "(NH4)2S5", "space_group": "P2_1/c", "share_of_atoms": 0.216, "formation_energy_eV_per_atom": -0.3, "structure_is_from": "the Materials Project"}, {"formula": "NH4PO2N2H4", "space_group": "P2_1/c", "share_of_atoms": 0.179, "formation_energy_eV_per_atom": -0.828, "structure_is_from": "the Materials Project"}, {"formula": "C", "share_of_atoms": 0.115}, {"formula": "N2", "space_group": "P4_2/mnm", "share_of_atoms": 0.112, "formation_energy_eV_per_atom": -0.047, "structure_is_from": "the Materials Project"}, {"formula": "S", "share_of_atoms": 0.005}], "energy_above_that_mixture_meV_per_atom": 54}, "notes_on_the_results": {"notes": ["Through its 1 O and 2 N, C1 shares no corner. Through their 1 O and 2 N, C2 and C3 each share corners with 1 C (C–N–C 127°) and 1 P. Through its 2 N and 2 S, P shares corners with 2 C.", "The strongest bonds, judged by their lengths, form separate C₂H₃PO₂N₃S₂, CH₄ON₂ and NH₄ groups, and the shortest contact between those is H–O at 1.76 Å. Between atoms other than H it is O–N at 2.76 Å.", "The formation energy is relative to graphite, H₂ molecules, black P (measured enthalpies usually start from red P or else from white P, which lies higher), O₂ molecules, N₂ molecules and orthorhombic S₈.", "No moments survive from a start with parallel spins.", "The band gap is indirect, from the zone-boundary point k = (0.5, 0.5, 0) to the zone-boundary point k = (0, 0, 0.5). The least direct gap lies at the zone-boundary point k = (0, 0.5, 0). Here k is in the reciprocal axes of the conventional cell."]}, "run_times": {"relaxation_and_ground_state": ["The learned potential PET-MAD, first guess at the structure, which DFT may not use (52 atoms): 35 s on 4 vCPUs (AMD EPYC).", "r²SCAN+rVV10 single point (52 atoms, 24 k-points, spin-polarised): 14 s on 16 vCPUs (AMD EPYC).", "r²SCAN+rVV10 relaxation, 2 runs (52 atoms): 23 s (84 k-points, 2 steps) and 27 s (24 k-points, 12 steps) on 16 vCPUs (AMD EPYC).", "r²SCAN+rVV10 single point with band energies, 2 runs (52 atoms, 24 k-points): 12 s (bands at 36 k-points) and 26 s (bands at 82 k-points) on 16 vCPUs (AMD EPYC).", "Together these used 30 vCPU-minutes."]}}